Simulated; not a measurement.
{"formula": "BaCa3", "space_group": "Pm-3m", "property": "Bader charges", "method": {"name": "r²SCAN, with Bader's analysis of the density", "program": "our DFT code", "known_error": "In our tests on over 100 crystals, our DFT code's and VASP's mean charges of an element differed by 0.01 e in the median, and by about 0.3 e at most, in perchlorates, where our DFT code's match a calculation with all the electrons."}, "notes": ["A Bader charge is not an oxidation state: in a salt it's usually smaller, and in an alloy it also counts how the atoms share the space.", "Our own script averages the atoms' charges, and gives any maximum of the density on a bond between two like atoms of a non-metal or metalloid to those atoms.", "Electrons between the atoms, as in an electride, count as an atom's unless the density has a maximum there."], "structure": {"cell": {"a": 5.791}, "sites": [["Ba", "1a", 0, 0, 0], ["Ca", "3c", 0, 0.5, 0.5]], "relaxed_in": "r²SCAN", "starting_structure": "a calculated one from the Alexandria database"}, "values": {"mean_charges_e": {"Ba": 0.63, "Ca": -0.21}, "mean_basin_volumes_Å3": {"Ba": 42.7, "Ca": 50.5}}, "ground_state": {"method": "r²SCAN", "program": "our DFT code", "energy_above_hull_meV_per_atom": 39, "magnetic_order": "none"}, "notes_on_the_results": {"notes": ["The remaining notes are on the crystal's structure and ground state.", "Another structure of this formula, one built by analogy with a form of BaSr₃, in space group Fm-3m, lies 17 meV per atom below the crystal."]}, "run_times": {"this_property": ["Our DFT code, r²SCAN single point with Bader charges (4 atoms, 1,024 k-points): 15 s on 4 vCPUs (Intel Xeon)."]}}